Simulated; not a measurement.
{"material": "amorphous SiO₂/largely crystalline HfO₂ with an oxide layer of 50% Y and 50% Zr", "family": "dipole layers between amorphous silica and largely crystalline hafnia", "design": {"dopant": "Y", "codopant": "Zr", "share": 50}, "added_cations_1e14_per_cm2": {"Y": 3.63, "Zr": 3.63}, "method": "Learned potentials made this structure. NEP89 quenched the two films, and PET-MAD relaxed them, and then, with every mass set to 25 u, melted the middle of the stack at 5000 K, held it at 3200 K for 4.5 ps, cooled it to 1400 K in 9 ps and then to 100 K, and relaxed it. r²SCAN at 500 eV (PAW, Γ point, dipole correction) then relaxed it for up to 12 steps, towards 0.12 eV/Å. Atoms tagged 0 stayed where the potentials put them, and those tagged 2 moved as one body. The undoped stacks' and crystalline oxides' values were calculated beforehand in the DFT code, with the same PAW files. A threshold shift is the vacuum step of a blank, which is the same stack with a layer of HfO₂, less this stack's.", "check_against_measurements": "This method missed its check: for six elements, differences between mean shifts were 0.32 V off, where 0.25 was allowed and predicting no change gives 0.44. That supports a large change's direction, and not its size. The other quantities are unchecked. Measured with Y alone, in other stacks: −0.14 V for 0.1 nm of its oxide, and −0.22 V for 0.7 nm (Zheng et al., IEEE Transactions on Electron Devices, 2022). No measured shift was compared for Zr.", "limits": "There is no silicon channel, gate metal or fixed charge, and the layer was put at the interface by hand. The potentials have no explicit long-range electrostatics. PET-MAD's energies favour large dipoles more than r²SCAN's do, so it probably exaggerates differences between layers. The slab's free faces can set its gap. The melt's height is fixed by an assumed volume for each oxide, which the added thickness mostly repeats.", "note": "This is one small glass. Its step scatters from glass to glass by 0.6 to 1.2 V, depending on the layer, so only the mean of many is a prediction. A state's shares are as the DFT code divides it among the atoms, and another division would give other shares.", "zero_of_the_shifts": "The blank only adds HfO₂ to HfO₂, which should shift nothing, yet its vacuum step lies 0.26 ± 0.05 V from that of the stack with no layer, for an unknown cause. So the zero of these shifts is unsure by about that much, and those from the blank were mostly more negative than the measured ones.", "threshold_shift_of_all_cells_V": {"mean": -0.286, "standard_error": 0.068, "cells": 128, "mean_from_the_stack_with_no_layer": -0.021}, "r2SCAN": {"vacuum_step_hafnia_less_silica_eV": -0.869, "slab_gap_eV": 4.396, "highest_filled_state_shares": {"Si": 0.01, "O": 0.95, "Hf": 0.03, "Zr": 0.01, "Y": 0.01}, "lowest_empty_state_shares": {"Si": 0.0, "O": 0.38, "Hf": 0.62, "Zr": 0.01, "Y": 0.0}, "threshold_shift_V": -0.64, "largest_force_left_eV_per_angstrom": 0.088, "dopants": {"Y": {"effective_coordination_number": 4.55, "oxygen_bond_angstrom": 2.223, "share_of_its_oxygens_on_Si": 0.5, "share_of_its_oxygens_on_Hf": 0.5}, "Zr": {"effective_coordination_number": 5.09, "oxygen_bond_angstrom": 2.07, "share_of_its_oxygens_on_Si": 0.32, "share_of_its_oxygens_on_Hf": 0.64}}, "Si_O_Si_bridges": 41, "oxygens_on_one_Si": 14, "O_O_bonds": 0}, "structure_from_the_learned_potentials": {"cell_angstrom": [10.5, 10.5, 29.0], "elements": "Si O O O O O O Si O Si O O Si O Si Si O O O O O O O Si O Si Si Si O Si O O Si O Si O O O Si Si O O O O O O Si Si O O O O O O Si Si O O O O O Si Si O O O O Si O Si O Si O Hf Hf O Hf Hf Hf O O Hf Hf O O Hf Hf O Hf O O O O O O O Hf O Hf Hf O O O Hf O O O O O O Hf O O Hf O O O Hf O O O Hf O O O Hf O Hf O O O O O O O Hf Hf O Hf Hf O O O O Zr O O Y O Zr O O Zr O O O O O Y Zr Y Y O O O O", "tags": "0001010101010001011001101010100111000001011010011110001100101100101111101222212122212212112121222111122122112211111112222221122111212121122121111111111111111111111111", "positions_angstrom": [[4.192, 7.309, 6.137], [10.113, 2.678, 6.813], [5.676, 0.878, 5.015], [5.338, 4.202, 11.54], [7.445, 2.252, 6.52], [3.808, 8.12, 12.334], [2.158, 2.069, 6.291], [4.278, 9.197, 11.233], [2.629, 6.923, 5.909], [4.582, 3.566, 15.003], [1.363, 6.406, 8.237], [0.133, 4.994, 10.272], [7.486, 5.762, 8.471], [6.693, 7.176, 8.358], [5.198, 10.013, 5.834], [8.448, 0.282, 9.616], [8.448, 8.192, 6.27], [7.497, 5.195, 9.995], [8.75, 7.419, 13.837], [10.499, 6.681, 5.87], [5.989, 3.708, 5.147], [3.901, 2.07, 10.953], [9.079, 4.824, 13.143], [3.377, 1.341, 7.087], [2.752, 0.089, 13.851], [1.363, 6.176, 6.609], [0.1, 0.728, 11.366], [5.959, 2.256, 5.897], [5.224, 10.112, 12.175], [1.162, 3.162, 6.973], [6.44, 9.789, 6.855], [7.603, 5.553, 15.136], [1.423, 4.941, 9.224], [9.841, 10.36, 10.281], [8.837, 1.728, 7.117], [5.156, 6.067, 5.777], [8.263, 9.516, 8.673], [6.666, 4.734, 7.517], [5.213, 7.354, 8.975], [1.139, 4.984, 11.6], [4.788, 8.552, 5.23], [6.171, 1.953, 12.437], [5.119, 6.193, 10.138], [4.737, 2.256, 6.997], [7.199, 0.448, 10.598], [1.644, 3.34, 8.528], [6.424, 5.077, 5.923], [6.638, 0.429, 12.113], [7.575, 10.23, 13.166], [0.18, 5.757, 15.994], [1.4, 6.247, 12.581], [8.926, 6.031, 7.788], [8.643, 1.626, 8.725], [3.774, 10.405, 6.503], [4.822, 2.762, 12.097], [8.02, 5.968, 13.617], [4.245, 7.67, 7.734], [7.83, 5.786, 5.422], [5.082, 8.66, 9.936], [1.404, 4.589, 6.286], [0.562, 9.408, 14.943], [1.161, 0.024, 13.898], [8.938, 6.659, 6.277], [8.978, 0.225, 6.505], [9.529, 1.774, 11.999], [2.813, 1.052, 8.584], [2.465, 5.01, 10.525], [2.812, 1.099, 10.208], [1.345, 1.529, 10.728], [6.267, 5.408, 11.033], [6.805, 6.085, 12.434], [8.029, 9.513, 7.063], [2.798, 7.298, 14.694], [9.548, 1.488, 23.559], [4.3, 9.321, 22.458], [0.801, 7.882, 23.982], [6.049, 1.486, 23.559], [9.426, 2.936, 19.237], [9.548, 6.737, 23.558], [3.231, 9.315, 19.278], [2.55, 8.204, 22.165], [7.798, 9.324, 22.461], [2.549, 6.734, 23.555], [0.425, 1.63, 19.837], [0.796, 5.441, 23.924], [0.799, 4.07, 22.456], [9.354, 6.152, 20.002], [7.794, 5.444, 23.931], [2.194, 0.601, 19.795], [8.746, 5.698, 18.1], [7.8, 2.636, 23.985], [3.027, 1.07, 17.916], [6.049, 2.956, 22.17], [9.063, 1.296, 17.989], [7.8, 7.885, 23.985], [4.298, 7.882, 23.984], [7.798, 4.074, 22.459], [0.737, 10.029, 17.955], [7.041, 8.489, 18.912], [6.044, 1.424, 20.107], [8.014, 9.35, 20.462], [2.549, 2.954, 22.164], [4.297, 2.633, 23.983], [4.38, 6.753, 16.424], [7.794, 0.194, 23.934], [9.537, 0.235, 21.974], [8.941, 2.859, 15.329], [5.738, 1.503, 17.835], [0.801, 2.632, 23.983], [2.544, 0.23, 21.973], [4.568, 10.14, 17.599], [7.302, 6.72, 19.807], [5.568, 3.457, 19.531], [3.998, 2.864, 18.208], [10.469, 3.578, 17.516], [3.199, 8.952, 16.587], [5.394, 7.735, 14.762], [0.8, 9.32, 22.457], [9.548, 8.208, 22.17], [6.044, 0.233, 21.973], [0.796, 0.191, 23.926], [4.299, 4.071, 22.456], [2.546, 5.48, 21.972], [8.682, 9.076, 18.092], [2.636, 4.081, 18.843], [6.049, 6.734, 23.558], [6.043, 5.483, 21.972], [6.741, 4.921, 18.822], [0.182, 4.54, 19.927], [7.704, 3.507, 17.647], [4.299, 0.191, 23.929], [3.959, 1.622, 20.148], [6.05, 8.207, 22.17], [5.777, 10.045, 19.316], [9.537, 5.484, 21.972], [8.996, 4.682, 16.342], [9.513, 10.409, 19.557], [9.549, 2.958, 22.17], [2.549, 1.485, 23.556], [1.8, 8.395, 18.31], [4.299, 5.44, 23.928], [8.028, 1.587, 20.141], [8.126, 4.282, 20.294], [0.783, 9.496, 20.34], [1.191, 5.134, 18.107], [4.032, 3.18, 13.469], [5.287, 5.408, 17.584], [3.671, 6.14, 13.076], [3.049, 10.076, 10.685], [9.914, 2.984, 13.464], [4.485, 5.206, 14.938], [0.566, 1.459, 14.411], [3.902, 9.15, 14.584], [0.585, 10.138, 12.451], [5.588, 8.161, 17.491], [1.052, 3.731, 12.593], [5.301, 10.282, 15.657], [6.042, 2.899, 15.19], [0.527, 7.212, 14.397], [7.214, 1.85, 16.394], [7.284, 8.992, 14.822], [10.243, 0.637, 16.346], [2.601, 6.611, 17.489], [0.515, 6.96, 19.076], [8.161, 0.207, 15.795], [3.669, 3.13, 16.244]]}, "structure_after_r2SCAN": {"cell_angstrom": [10.5, 10.5, 29.0], "elements": "Si O O O O O O Si O Si O O Si O Si Si O O O O O O O Si O Si Si Si O Si O O Si O Si O O O Si Si O O O O O O Si Si O O O O O O Si Si O O O O O Si Si O O O O Si O Si O Si O Hf Hf O Hf Hf Hf O O Hf Hf O O Hf Hf O Hf O O O O O O O Hf O Hf Hf O O O Hf O O O O O O Hf O O Hf O O O Hf O O O Hf O O O Hf O Hf O O O O O O O Hf Hf O Hf Hf O O O O Zr O O Y O Zr O O Zr O O O O O Y Zr Y Y O O O O", "tags": "0001010101010001011001101010100111000001011010011110001100101100101111101222212122212212112121222111122122112211111112222221122111212121122121111111111111111111111111", "positions_angstrom": [[4.192, 7.309, 6.137], [10.113, 2.678, 6.813], [5.676, 0.878, 5.015], [5.387, 4.187, 11.528], [7.445, 2.252, 6.52], [3.767, 8.122, 12.292], [2.158, 2.069, 6.291], [4.277, 9.199, 11.218], [2.629, 6.923, 5.909], [4.572, 3.533, 14.923], [1.363, 6.406, 8.237], [0.127, 4.989, 10.245], [7.486, 5.762, 8.471], [6.693, 7.176, 8.358], [5.198, 10.013, 5.834], [8.477, 0.28, 9.608], [8.448, 8.192, 6.27], [7.509, 5.184, 9.983], [8.748, 7.431, 13.814], [10.499, 6.681, 5.87], [5.989, 3.708, 5.147], [3.982, 2.072, 10.872], [9.099, 4.855, 13.093], [3.377, 1.341, 7.087], [2.825, 0.119, 13.731], [1.363, 6.176, 6.609], [0.136, 0.769, 11.316], [5.959, 2.256, 5.897], [5.253, 10.082, 12.154], [1.162, 3.162, 6.973], [6.44, 9.789, 6.855], [7.576, 5.548, 15.071], [1.423, 4.941, 9.21], [9.906, 10.4, 10.21], [8.837, 1.728, 7.117], [5.156, 6.067, 5.777], [8.263, 9.516, 8.673], [6.666, 4.734, 7.517], [5.213, 7.354, 8.975], [1.131, 5.021, 11.57], [4.788, 8.552, 5.23], [6.206, 1.92, 12.414], [5.122, 6.184, 10.13], [4.737, 2.256, 6.997], [7.227, 0.429, 10.58], [1.644, 3.34, 8.528], [6.424, 5.077, 5.923], [6.669, 0.393, 12.091], [7.62, 10.171, 13.107], [0.177, 5.766, 15.906], [1.381, 6.31, 12.505], [8.926, 6.031, 7.788], [8.643, 1.626, 8.725], [3.774, 10.405, 6.503], [4.869, 2.737, 12.055], [8.026, 5.984, 13.573], [4.245, 7.67, 7.734], [7.83, 5.786, 5.422], [5.084, 8.661, 9.924], [1.404, 4.589, 6.286], [0.661, 9.434, 14.858], [1.238, 0.058, 13.81], [8.938, 6.659, 6.277], [8.978, 0.225, 6.505], [9.554, 1.812, 11.933], [2.813, 1.052, 8.584], [2.467, 5.026, 10.503], [2.845, 1.114, 10.2], [1.397, 1.584, 10.728], [6.284, 5.408, 11.018], [6.818, 6.111, 12.396], [8.029, 9.513, 7.063], [2.794, 7.235, 14.646], [9.532, 1.445, 23.406], [4.285, 9.278, 22.305], [0.786, 7.839, 23.83], [6.033, 1.443, 23.407], [9.415, 2.908, 19.129], [9.532, 6.694, 23.405], [3.217, 9.305, 19.177], [2.534, 8.162, 22.013], [7.782, 9.281, 22.308], [2.534, 6.691, 23.402], [0.403, 1.593, 19.705], [0.78, 5.398, 23.772], [0.784, 4.028, 22.304], [9.346, 6.139, 19.876], [7.778, 5.401, 23.779], [2.193, 0.592, 19.66], [8.711, 5.719, 17.979], [7.784, 2.593, 23.832], [3.034, 1.057, 17.792], [6.034, 2.914, 22.017], [9.036, 1.29, 17.849], [7.785, 7.842, 23.833], [4.283, 7.839, 23.831], [7.782, 4.031, 22.306], [0.73, 10.021, 17.834], [7.04, 8.451, 18.778], [6.039, 1.397, 19.984], [8.024, 9.304, 20.308], [2.534, 2.911, 22.012], [4.281, 2.59, 23.831], [4.369, 6.698, 16.333], [7.779, 0.152, 23.781], [9.522, 0.192, 21.821], [8.951, 2.857, 15.238], [5.738, 1.471, 17.73], [0.786, 2.59, 23.83], [2.529, 0.187, 21.82], [4.558, 10.116, 17.502], [7.289, 6.7, 19.704], [5.569, 3.424, 19.421], [4.017, 2.861, 18.08], [10.455, 3.574, 17.405], [3.164, 8.942, 16.503], [5.362, 7.707, 14.652], [0.784, 9.278, 22.304], [9.532, 8.166, 22.017], [6.029, 0.19, 21.821], [0.78, 0.148, 23.774], [4.283, 4.028, 22.304], [2.53, 5.437, 21.819], [8.662, 9.042, 17.924], [2.614, 4.007, 18.745], [6.034, 6.691, 23.406], [6.028, 5.44, 21.819], [6.718, 4.909, 18.725], [0.168, 4.518, 19.801], [7.703, 3.515, 17.549], [4.284, 0.148, 23.776], [3.965, 1.589, 20.016], [6.034, 8.164, 22.017], [5.778, 9.999, 19.192], [9.521, 5.441, 21.82], [9.001, 4.689, 16.256], [9.505, 10.378, 19.409], [9.533, 2.915, 22.017], [2.534, 1.442, 23.404], [1.78, 8.377, 18.213], [4.283, 5.397, 23.775], [8.027, 1.544, 20.013], [8.116, 4.256, 20.159], [0.768, 9.457, 20.192], [1.204, 5.101, 18.006], [4.035, 3.124, 13.397], [5.222, 5.304, 17.488], [3.678, 6.128, 13.002], [3.064, 10.093, 10.674], [9.946, 3.008, 13.412], [4.498, 5.171, 14.833], [0.622, 1.484, 14.324], [3.871, 9.116, 14.523], [0.614, 10.167, 12.385], [5.577, 8.106, 17.37], [1.096, 3.781, 12.583], [5.29, 10.23, 15.567], [6.027, 2.878, 15.148], [0.527, 7.236, 14.333], [7.245, 1.84, 16.327], [7.257, 8.968, 14.786], [10.255, 0.635, 16.23], [2.617, 6.586, 17.427], [0.501, 6.928, 18.955], [8.168, 0.207, 15.679], [3.604, 3.115, 16.125]]}, "run_times": ["melt and quench of 2 cells with the learned potential PET-MAD, 64 runs (166 atoms): 2,063 to 6,118 s each on 4 vCPUs (AMD EPYC, Intel Xeon).", "r²SCAN relaxation, 128 runs (166 atoms): 125 to 1,102 s each on 16 vCPUs (AMD EPYC, Intel Xeon).", "HSE06 single point, 4 runs (166 atoms): 423 to 1,475 s each on 16 vCPUs (AMD EPYC, Intel Xeon)."]}